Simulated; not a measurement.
{"stack_from_the_bottom_up": "Mo(110) | PdSi(010)", "subject": "The electrical resistance and the adhesion of a clean, sharp join of two conductors, as at the floor of a via in a chip's wiring.", "series": ["Sharp joins with Mo(110) (what changes is the other conductor, and with it the match of the lattices)", "Sharp joins with PdSi(010) (what changes is the other conductor, and with it the match of the lattices)"], "method": {"structure": "Plane-wave PAW r²SCAN in our DFT code, at 0 K, with a smooth cutoff centred on 450 eV and no spin–orbit coupling. The slab has 165 atoms and 104 Å², with vacuum beyond it and a dipole correction. Its crystals share one plane lattice, at which each bulk was relaxed along the normal. Each lead's outer planes keep that bulk's spacing, and the upper ones move as one block. The rest was relaxed with 8 k-points in the plane and 0.2 eV of Gaussian smearing, without spin.", "search": "The learned potentials PET-MAD-XS and PET-MAD proposed forms, in 720 relaxations and short anneals. Those varied each crystal's translation and twin, and the number of each lead's atoms at its face (by whole formula units), which come from or go to its bulk. 2 of 2 independent searches ended within 0.01 J/m² of PET-MAD's lowest. r²SCAN relaxed 7 forms, and the lowest that kept both leads' crystals whole is given, whose start PET-MAD had put 0.03 J/m² over its own. The faces, their terminations and orientation, and the repeat were chosen, and not searched. The interfaces were kept sharp, so mixing and reaction weren't tried.", "resistance": "Landauer transmission at zero bias between two semi-infinite perfect crystals, from plane-wave PAW DFT in our DFT code, in r²SCAN, PBEsol and LAK (the meta-GGA of Lebeda, Aschebrock and Kümmel), all on one structure. The junction's potential comes from a slab of 312 atoms, with about 15 Å or more of each crystal, k-points that span 38 Å or more, a Gaussian smearing of 0.1 eV and no search for lower electronic states. Each crystal's potential comes from a bulk run of its own. The plane waves fade out smoothly around 450 eV in r²SCAN, 360 eV in PBEsol and 570 eV in LAK. The conductance per area, G, is averaged over the electrons' energies at 300 K, with the atoms at rest, and is summed over 50 inequivalent k-points in r²SCAN, on a fixed mesh of 12×8. With G₁ and G₂ the perfect crystals' ballistic conductances, the specific resistance is 1/G − (1/G₁ + 1/G₂)/2, a formula that takes the arriving electrons' directions to be randomised. 1 fΩ m² is 10⁻¹⁵ Ω m².", "adhesion": "The work of adhesion parts two materials. A bare lead is left with a perfect, pure face, for which any atoms come from or go to its bulk. Each half keeps the stack's plane lattice, and was shaken and relaxed by r²SCAN, with no search for reconstructions. The energies are single points with 18 k-points and 0.15 eV of smearing, extrapolated to none, each with a search for lower electronic states, which tries other magnetic orders in r²SCAN only. PBEsol and RPBE use r²SCAN's structures, scaled evenly to their own mean volume of the two leads."}, "checks_and_errors": {"resistance": "This method missed its lab check. On sharp joins of 27 pairs of elemental metals, the main method differed from the resistances measured in cold, mostly sputtered multilayers by a factor of 1.8 on average, with 16 too high, and several off by over threefold. A magnet counted by a quarter of the sum of its two spins' resistances. Without the 4 pairs that mix most in those samples the mean factor was 1.6. Where two pairs' measurements differ by over 75%, it ordered them rightly 83% of the time. Through a layer of h-BN it was many orders of magnitude under the one measurement, whose transferred sheet may not have been in clean contact. We found no usable measurement for a conducting liner, a residue or a compound's join. As a second code, SIESTA with TBtrans repeated 88 of our smaller junctions in PBEsol, on the same structures and by the same formula. Of those, 53 had a liner or residue, and 81 were drawn at random. It gave no result on 2 more. It hadn't finished 2 more. Our DFT code's whole resistance differed from SIESTA's by a median 1.9%, and by at most 17%.", "adhesion": "Works of adhesion missed our lab check, on 12 similar pairs, nearly all with Cu. Clean cells at 0 K differed from the measurements, most of which were made hot, by 99% of their size on average (10 too high).", "our_tests_of_these_stacks": "In 12 stacks, longer leads with refined k-points moved the resistance by under 4%, but by 9% through graphene. In eight, denser k-points moved the work by under 1%. Relaxing 4 Å more of each lead moved the work by up to 3%, and the resistance by up to 4% in six joins and by 5, 9 and 21% through three crystalline films. In 12 joins drawn at random, a search of twice the effort from another seed found a form over 0.01 J/m² lower once, by 0.02 J/m². Another orientation can change both values far more. ", "limits": "A real join is often rough, mixed or contaminated. A small repeat has no widely spaced misfit dislocations, and fixes the crystals' orientation and strain."}, "layers_in_r²SCAN": {"lower Mo": {"crystal": "bcc", "surface_cells": 15, "principal_strains_in_the_plane_percent": [1.3, -2.4], "strain_along_the_normal_percent": 0.3}, "upper PdSi": {"crystal": "MnP type", "axes_of_its_indices_A": [5.6, 3.4, 6.1], "surface_cells": 3, "principal_strains_in_the_plane_percent": [2.6, -1.2], "strain_along_the_normal_percent": -0.8, "least_angle_between_its_closest_rows_and_those_of_the_crystal_below_deg": 2}, "atoms_added_to_the_lower_and_the_upper_lead's_perfect_face": [0, 6]}, "resistance": {"by_method": {"r²SCAN": {"specific_resistance_fOhm_m2": 2.54, "conductance_per_fOhm_m2": 0.2528, "perfect_crystal's_ballistic_conductance_per_fOhm_m2": {"lower Mo": 1.18, "upper PdSi": 0.505}, "percent_of_channels_reflected": {"lower Mo": 78.5, "upper PdSi": 50.0}, "percent_that_must_reflect_for_want_of_a_channel_at_the_same_wavevector_of_this_cell": {"lower Mo": 57.0, "upper PdSi": 0.0}, "change_in_the_resistance_on_every_other_k_point_percent": 0.0}, "PBEsol": {"specific_resistance_fOhm_m2": 2.43, "conductance_per_fOhm_m2": 0.2611, "perfect_crystal's_ballistic_conductance_per_fOhm_m2": {"lower Mo": 1.22, "upper PdSi": 0.506}, "percent_of_channels_reflected": {"lower Mo": 78.6, "upper PdSi": 48.4}, "percent_that_must_reflect_for_want_of_a_channel_at_the_same_wavevector_of_this_cell": {"lower Mo": 59.0, "upper PdSi": 1.0}, "change_in_the_resistance_on_every_other_k_point_percent": 0.4}, "LAK": {"specific_resistance_fOhm_m2": 2.65, "conductance_per_fOhm_m2": 0.2448, "perfect_crystal's_ballistic_conductance_per_fOhm_m2": {"lower Mo": 1.13, "upper PdSi": 0.506}, "percent_of_channels_reflected": {"lower Mo": 78.4, "upper PdSi": 51.6}, "percent_that_must_reflect_for_want_of_a_channel_at_the_same_wavevector_of_this_cell": {"lower Mo": 56.0, "upper PdSi": 1.0}, "change_in_the_resistance_on_every_other_k_point_percent": 0.3}}, "range_across_methods_as_percent_of_their_mean": 8.7, "what_it_adds_to_a_via_of_10_by_10_nm_in_r²SCAN_ohm": 25.4, "specific_resistance_if_the_join_scattered_every_electron_at_random_from_r²SCAN's_leads_fOhm_m2": 1.41}, "adhesion": {"lower Mo | upper PdSi": {"work_of_adhesion_J_m2": {"r²SCAN": 3.52, "PBEsol": 3.72, "RPBE": 2.92}, "work_functions_of_the_parted_faces_in_r²SCAN_eV": {"lower half": 4.57, "upper half": 4.66}}}, "with_copper_for_comparison": {"Cu(111) | Mo(110)": {"specific_resistance_fOhm_m2": {"r²SCAN": 1.46, "PBEsol": 1.39, "LAK": 1.53}, "work_of_adhesion_J_m2": {"r²SCAN": 3.58, "PBEsol": 3.82, "RPBE": 2.85}}, "Cu(111) | PdSi(010)": {"specific_resistance_fOhm_m2": {"r²SCAN": 1.02, "PBEsol": 0.989, "LAK": 1.04}, "work_of_adhesion_J_m2": {"r²SCAN": 2.44, "PBEsol": 2.6, "RPBE": 1.73}}}, "bonds_and_charges_in_r²SCAN": {"lower Mo | upper PdSi": {"about": "The upper PdSi's first layer here also takes in atoms from beneath its outermost ones, and the spacing counts from the mean height of them all.", "their_ranges_of_heights_A": [0.17, 1.06], "pairs_of_the_two_materials": {"Mo-Si": {"shortest_A": 2.48, "within_3.07_A": {"per_nm2": 26.9, "mean_A": 2.67}}, "Mo-Pd": {"shortest_A": 2.78, "within_3.41_A": {"per_nm2": 22.1, "mean_A": 3.03}}}, "atoms_at_the_interface": {"lower Mo": {"Mo": {"atoms": 15, "mean_bader_charge_e": 0.16}}, "upper PdSi": {"Si": {"atoms": 9, "mean_bader_charge_e": 0.22}, "Pd": {"atoms": 8, "mean_bader_charge_e": -0.67}}}}, "the leads' deeper relaxed planes": {"lower Mo": {"Mo": {"atoms": 30, "mean_bader_charge_e": 0.02}}, "upper PdSi": {"Pd": {"atoms": 19, "mean_bader_charge_e": -0.6}, "Si": {"atoms": 18, "mean_bader_charge_e": 0.67}}}, "net_bader_charge_e_per_nm2": {"lower Mo": 2.6, "upper PdSi": -2.6}}, "notes": ["In r²SCAN, PBEsol and LAK: a crystal's potential in the slab strays from its bulk's by over 0.15 eV somewhere, so the slab may be too short."], "structure": {"about": "The relaxed slab. Its first 30 atoms and its next 36 are perfect crystal, which the lower and the upper lead continue.", "cell_A": [[8.2389, 0.0, 0.0], [3.3121, 12.6233, 0.0], [0.0, 0.0, 35.0]], "atoms_A": [["Mo", 3.522, 5.049, 8.736], ["Mo", 2.537, 7.574, 8.736], ["Mo", 9.79, 10.099, 8.736], ["Mo", 5.493, 0.0, 8.736], ["Mo", 4.507, 2.525, 8.736], ["Mo", 6.268, 5.049, 8.736], ["Mo", 5.283, 7.574, 8.736], ["Mo", 4.297, 10.099, 8.736], ["Mo", 0.0, 0.0, 8.736], ["Mo", 7.254, 2.525, 8.736], ["Mo", 9.014, 5.049, 8.736], ["Mo", 8.029, 7.574, 8.736], ["Mo", 7.044, 10.099, 8.736], ["Mo", 2.746, 0.0, 8.736], ["Mo", 1.761, 2.525, 8.736], ["Mo", 4.402, 6.312, 6.5], ["Mo", 3.417, 8.836, 6.5], ["Mo", 10.671, 11.361, 6.5], ["Mo", 6.373, 1.262, 6.5], ["Mo", 5.388, 3.787, 6.5], ["Mo", 7.149, 6.312, 6.5], ["Mo", 6.163, 8.836, 6.5], ["Mo", 5.178, 11.361, 6.5], ["Mo", 0.88, 1.262, 6.5], ["Mo", 8.134, 3.787, 6.5], ["Mo", 1.656, 6.312, 6.5], ["Mo", 8.91, 8.836, 6.5], ["Mo", 7.924, 11.361, 6.5], ["Mo", 3.627, 1.262, 6.5], ["Mo", 2.641, 3.787, 6.5], ["Si", 7.572, 3.777, 25.037], ["Si", 3.183, 7.984, 25.037], ["Si", 7.033, 12.192, 25.037], ["Si", 4.089, 3.179, 25.037], ["Si", 7.939, 7.387, 25.037], ["Si", 3.551, 11.595, 25.037], ["Pd", 1.679, 2.916, 25.037], ["Pd", 5.529, 7.124, 25.037], ["Pd", 9.38, 11.332, 25.037], ["Pd", 7.482, 1.302, 25.037], ["Pd", 3.093, 5.51, 25.037], ["Pd", 6.944, 9.718, 25.037], ["Si", 5.729, 0.455, 26.748], ["Si", 1.34, 4.663, 26.748], ["Si", 5.191, 8.871, 26.748], ["Si", 0.973, 1.052, 26.748], ["Si", 4.823, 5.26, 26.748], ["Si", 8.673, 9.468, 26.748], ["Pd", 3.383, 1.316, 26.748], ["Pd", 7.233, 5.523, 26.748], ["Pd", 2.844, 9.731, 26.748], ["Pd", 5.819, 2.929, 26.748], ["Pd", 9.669, 7.137, 26.748], ["Pd", 5.28, 11.345, 26.748], ["Si", 7.572, 3.777, 28.459], ["Si", 3.183, 7.984, 28.459], ["Si", 7.033, 12.192, 28.459], ["Si", 4.089, 3.179, 28.459], ["Si", 7.939, 7.387, 28.459], ["Si", 3.551, 11.595, 28.459], ["Pd", 1.679, 2.916, 28.459], ["Pd", 5.529, 7.124, 28.459], ["Pd", 9.38, 11.332, 28.459], ["Pd", 7.482, 1.302, 28.459], ["Pd", 3.093, 5.51, 28.459], ["Pd", 6.944, 9.718, 28.459], ["Mo", 0.877, 1.239, 15.5], ["Mo", 8.151, 3.767, 15.335], ["Mo", 7.102, 6.262, 15.394], ["Mo", 6.223, 8.83, 15.402], ["Mo", 5.208, 11.338, 15.385], ["Mo", 3.557, 1.319, 15.488], ["Mo", 2.601, 3.782, 15.426], ["Mo", 9.843, 6.295, 15.381], ["Mo", 8.946, 8.867, 15.447], ["Mo", 7.982, 11.391, 15.47], ["Mo", 6.403, 1.318, 15.386], ["Mo", 5.33, 3.792, 15.34], ["Mo", 4.352, 6.277, 15.46], ["Mo", 3.446, 8.807, 15.413], ["Mo", 10.685, 11.401, 15.448], ["Mo", 1.75, 2.51, 13.21], ["Mo", 9.009, 5.046, 13.165], ["Mo", 8.031, 7.576, 13.213], ["Mo", 7.066, 10.102, 13.216], ["Mo", 2.752, 0.004, 13.235], ["Mo", 4.485, 2.523, 13.195], ["Mo", 3.502, 5.058, 13.192], ["Mo", 2.529, 7.569, 13.196], ["Mo", 9.806, 10.106, 13.223], ["Mo", 5.481, 0.004, 13.223], ["Mo", 7.247, 2.515, 13.169], ["Mo", 6.254, 5.045, 13.181], ["Mo", 5.279, 7.573, 13.206], ["Mo", 4.304, 10.102, 13.2], ["Mo", 0.006, 0.01, 13.216], ["Mo", 2.639, 3.783, 10.966], ["Mo", 1.651, 6.319, 10.963], ["Mo", 8.912, 8.838, 10.976], ["Mo", 7.927, 11.36, 10.98], ["Mo", 3.622, 1.26, 10.977], ["Mo", 5.382, 3.789, 10.965], ["Mo", 4.395, 6.312, 10.966], ["Mo", 3.424, 8.842, 10.973], ["Mo", 10.67, 11.362, 10.984], ["Mo", 6.37, 1.258, 10.968], ["Mo", 8.132, 3.786, 10.958], ["Mo", 7.143, 6.317, 10.968], ["Mo", 6.165, 8.836, 10.973], ["Mo", 5.183, 11.363, 10.98], ["Mo", 0.882, 1.255, 10.976], ["Si", 6.885, 3.106, 17.358], ["Si", 5.64, 7.403, 17.361], ["Si", 4.042, 12.103, 17.538], ["Si", 3.91, 3.005, 17.566], ["Si", 7.415, 9.821, 17.539], ["Si", 10.798, 9.949, 17.475], ["Pd", 1.478, 2.792, 18.034], ["Pd", 4.142, 7.239, 19.194], ["Pd", 9.166, 11.316, 18.413], ["Pd", 7.408, 1.063, 18.303], ["Pd", 2.74, 5.216, 17.907], ["Pd", 6.464, 12.082, 17.76], ["Si", 5.669, 0.505, 20.04], ["Si", 1.343, 4.607, 19.864], ["Si", 5.163, 9.098, 20.225], ["Si", 1.031, 1.046, 19.824], ["Si", 4.927, 5.178, 20.16], ["Si", 8.538, 9.264, 19.723], ["Pd", 3.432, 1.461, 19.757], ["Pd", 7.337, 5.577, 19.927], ["Pd", 2.763, 9.757, 19.994], ["Pd", 5.879, 2.961, 19.843], ["Pd", 9.722, 7.11, 19.993], ["Pd", 5.277, 11.457, 20.145], ["Si", 7.588, 3.778, 21.519], ["Si", 3.135, 7.969, 21.622], ["Si", 7.025, 12.281, 21.542], ["Si", 4.108, 3.123, 21.544], ["Si", 7.943, 7.378, 21.579], ["Si", 3.478, 11.608, 21.637], ["Pd", 1.688, 2.888, 21.583], ["Pd", 5.536, 7.097, 21.715], ["Pd", 9.333, 11.364, 21.706], ["Pd", 7.483, 1.324, 21.585], ["Pd", 3.059, 5.452, 21.684], ["Pd", 6.99, 9.709, 21.635], ["Si", 5.734, 0.481, 23.353], ["Si", 1.329, 4.625, 23.321], ["Si", 5.174, 8.894, 23.354], ["Si", 0.965, 1.074, 23.307], ["Si", 4.834, 5.237, 23.352], ["Si", 8.682, 9.449, 23.344], ["Pd", 3.398, 1.325, 23.339], ["Pd", 7.259, 5.502, 23.33], ["Pd", 2.846, 9.749, 23.342], ["Pd", 5.822, 2.948, 23.33], ["Pd", 9.659, 7.133, 23.327], ["Pd", 5.271, 11.378, 23.335], ["Si", 8.61, 5.047, 17.443], ["Pd", 4.971, 9.703, 17.862], ["Si", 5.081, 0.759, 17.449], ["Pd", 8.068, 7.404, 17.744], ["Pd", 5.518, 5.018, 17.85], ["Si", 2.374, 7.544, 17.409]]}, "run_times": ["r²SCAN relaxation of a bulk crystal, in our DFT code (1 atoms): 4 s on 8 vCPUs (AMD EPYC).", "r²SCAN relaxation of a bulk crystal, in our DFT code (8 atoms): 64 s on 16 vCPUs (Intel Xeon).", "r²SCAN relaxation of the bulk crystals on their common plane lattice, in our DFT code (8 atoms): 96 s on 16 vCPUs (Intel Xeon).", "search for the stack's forms with the learned potentials PET-MAD-XS and PET-MAD, 2 runs (165 atoms): 1,711 to 1,967 s each on 16 vCPUs (AMD EPYC, Intel Xeon).", "r²SCAN relaxation of the stack, in our DFT code, 7 runs (159 to 165 atoms): 30 to 96 s each on one H100.", "r²SCAN single point of a strained bulk crystal, in our DFT code (8 atoms): 71 s on 16 vCPUs (AMD EPYC).", "r²SCAN single point, in our DFT code (165 atoms): 114 s on one H100.", "r²SCAN relaxation of one of the parted halves, in our DFT code, 2 runs (75 to 84 atoms): 171 to 223 s each on 16 vCPUs (Intel Xeon).", "r²SCAN single point, in our DFT code, 2 runs (75 to 84 atoms): 1,154 to 1,373 s each on 16 vCPUs (AMD EPYC, AMD EPYC 9755).", "PBEsol relaxation of a bulk crystal, in our DFT code (1 atoms): 6 s on 8 vCPUs (AMD EPYC).", "PBEsol relaxation of a bulk crystal, in our DFT code (8 atoms): 160 s on 16 vCPUs (Intel Xeon).", "PBEsol single point, in our DFT code, in which at least one calculation stopped for want of memory: 598 s on 16 vCPUs (AMD EPYC).", "PBEsol single point, in our DFT code, 2 runs (75 to 165 atoms): 34 to 42 s each on one H100.", "RPBE relaxation of a bulk crystal, in our DFT code (1 atoms): 6 s on 8 vCPUs (AMD EPYC).", "RPBE relaxation of a bulk crystal, in our DFT code (8 atoms): 156 s on 16 vCPUs (Intel Xeon).", "RPBE single point, in our DFT code, 2 runs (75 to 84 atoms): 1,002 to 1,592 s each on 16 vCPUs (Intel Xeon).", "PBEsol single point, in our DFT code (84 atoms): 532 s on 16 vCPUs (AMD EPYC 9755).", "RPBE single point, in our DFT code (165 atoms): 38 s on one H100.", "PBEsol single point of a strained bulk crystal, in our DFT code (8 atoms): 107 s on 16 vCPUs (Intel Xeon).", "RPBE single point of a strained bulk crystal, in our DFT code (8 atoms): 41 s on 16 vCPUs (AMD EPYC).", "r²SCAN transmission in our DFT code (312 atoms): 151 s on one H100.", "PBEsol transmission in our DFT code (312 atoms): 128 s on one H100.", "LAK transmission in our DFT code (312 atoms): 204 s on one H100."]}